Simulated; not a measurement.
{"formula": "Ba2CuSn2F14", "space_group": "C2/c", "property": "band gap", "method": {"name": "HSE06, without phonons or spin–orbit coupling, but for the values that name the coupling", "program": "dft", "known_error": "In our tests on 44 magnetic insulators of 3d metals, HSE06 missed the measured gap, mostly an edge of absorption, by 0.7 eV on average, and was usually too wide."}, "notes": ["Excitations within a partly filled d shell can absorb light far below this gap.", "That is with the moments along c, and is only an estimate, since a magnet's band edges may be other states in the two methods.", "The remaining notes are on the crystal's structure and ground state.", "r²SCAN can choose the wrong magnetic order, or give one to a crystal that really has none."], "caution": "The crystal's structure or ground state is in some doubt; see the notes after the results.", "values": {"band_gap_eV": 5.27, "gap_type": "direct", "valence_top_at": "Γ", "conduction_bottom_at": "Γ", "least_direct_gap_eV": 5.27, "band_gap_with_spin_orbit_eV": 5.25, "sizes_of_the_largest_moments_within_atomic_spheres_μB": {"Cu": 0.79}}, "structure": {"cell": {"a": 14.307, "b": 5.305, "c": 15.385, "beta": 91.82}, "sites": [["Ba", "8f", 0.1795, 0.4236, 0.1263], ["Cu", "4a", 0, 0, 0], ["Sn", "8f", 0.1203, 0.4743, 0.3728], ["F", "8f", 0.0071, 0.4294, 0.6566], ["F", "8f", 0.0569, 0.0795, 0.1031], ["F", "8f", 0.082, 0.3082, 0.4842], ["F", "8f", 0.1302, 0.1881, 0.2952], ["F", "8f", 0.1403, 0.2215, 0.9481], ["F", "8f", 0.1802, 0.3269, 0.7798], ["F", "8f", 0.2497, 0.104, 0.5854]], "relaxed_in": "r²SCAN", "starting_structure": "a calculated one from the Materials Project"}, "ground_state": {"method": "r²SCAN", "program": "dft", "energy_above_hull_meV_per_atom": 65, "band_gap_eV": 2.13, "band_gap_with_spin_orbit_eV": 2.11, "magnetic_order": "ferromagnetic", "kind_of_order_is_decided_in_this_method": false}, "notes_on_the_results": {"notes": ["Both edges belong to the minority spin.", "The gap with spin–orbit coupling is HSE06's, less the 0.02 eV that the coupling takes from the gap in r²SCAN on this structure.", "The remaining notes are on the crystal's structure and ground state.", "The magnetic order is undecided, since the lowest states are too close to rank with confidence."]}, "run_times": {"this_property": ["HSE06 single point with band energies (38 atoms, 12 k-points, bands at 3 k-points, spin-polarised): 58 s on 32 vCPUs (AMD EPYC)."]}}